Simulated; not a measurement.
{"formula": "Pb9As4S15", "space_group": "R3m", "property": "refractive index and optical absorption", "method": {"name": "r²SCAN+rVV10 by independent particles, moved to HSE06's gap, without excitons, local fields, phonons or spin–orbit coupling", "program": "dft", "known_error": "In our tests on 54 crystals with direct gaps over 1.2 eV, it missed the refractive index measured below the gap by 3% on average, while Abbe numbers were about a quarter too high, and absorption near the edge was often only half the measured."}, "notes": ["If p, d or f levels of Pb form a band edge, spin–orbit coupling mixes them, which can brighten a weak or forbidden transition, though not one that parity forbids.", "The onsets share the error of HSE06's gap. In our tests on 56 compounds of Tl, Pb or Bi, HSE06 without spin–orbit coupling missed the measured gap by 0.5 eV on average, and was usually too wide.", "Coordinates of k are in the reciprocal axes of the conventional cell.", "The remaining notes are on the crystal's structure and ground state.", "Without spin–orbit coupling, the gap in r²SCAN+rVV10 of a compound of Pb, Bi or Po can be far wider than the real one, as it is in PbTe and Bi₂Te₃.", "With spin–orbit coupling a gap in r²SCAN+rVV10 is usually too narrow, so it needn't be nearer the real one than the gap without."], "caution": "Some of these results are doubtful; see the notes after them.", "structure": {"cell": {"a": 17.784, "c": 7.796}, "sites": [["Pb", "9b", 0.0866, 0.9134, 0], ["Pb", "18c", 0.1083, 0.4228, 0.1564], ["As", "3a", 0, 0, 0.5485], ["As", "9b", 0.1887, 0.8113, 0.7117], ["S", "9b", 0.1487, 0.8513, 0.2618], ["S", "9b", 0.2487, 0.7513, 0.8768], ["S", "9b", 0.2687, 0.7313, 0.3542], ["S", "18c", 0.0326, 0.42, 0.5]], "relaxed_in": "r²SCAN+rVV10", "starting_structure": "a measured one from the Crystallography Open Database"}, "values": {"refractive_index_at_long_wavelengths": 3.04, "electronic_permittivity": 9.22, "refractive_index_at_589_nm": 3.51, "refractive_index_at_589_nm_by_polarisation": {"across c": 3.5, "along c": 3.54}, "birefringence_at_long_wavelengths": 0.039, "birefringence_at_589_nm": 0.032, "abbe_number": null, "onset_of_direct_absorption_at_1_per_μm_eV": 2.34, "onset_above_band_gap_eV": 0.13, "onset_of_direct_absorption_at_10_per_μm_eV": 2.52, "direct_absorption_at_589_nm_per_μm": 0, "efficiency_of_an_ideal_solar_cell_0.5_μm_thick_by_direct_absorption_percent": 15.1}, "ground_state": {"method": "r²SCAN+rVV10", "program": "dft", "energy_above_hull_meV_per_atom": 3, "magnetic_order": "none"}, "notes_on_the_results": {"notes": ["Every transition is moved up by 0.41 eV, which makes the least direct gap 2.28 eV, as in HSE06. The band gap in HSE06 is 2.21 eV, and without phonons nothing is absorbed between the two.", "The transition across r²SCAN+rVV10's least direct gap, at a point near k = (1, 0, 0.24), is weak: its Kane energy 2|p|²/m is 0.30 eV, as a mean over polarisations (0.00 across c and 0.90 along c). The first transition at that point whose mean Kane energy is 1 eV or more lies 1.02 eV higher.", "The polarisations' onsets lie close together: their spread, from where one reaches 1 per μm to where all do, is 0.04 eV.", "Up to 9 eV, the mean ε₂, smoothed by 0.1 eV, has a peak of 16 at 4.4 eV.", "The mean index rises by 0.6225 from 656 to 486 nm, for an Abbe number of 4.0, which doesn't count, since the crystal absorbs at or near those wavelengths.", "Sunlight (AM1.5G) offers 10.5 mA/cm² above the band gap of 2.21 eV, of which a film 500 nm thick on a mirror, with no reflection at its front, absorbs 8.6 by direct transitions. With only the radiative loss of a perfect absorber with that gap, a film's efficiency would be 15.1%.", "Spin–orbit coupling, which is left out, narrows the least direct gap by 0.24 eV, and may move the onsets by as much. The absorption at 589 nm could then be much stronger.", "The remaining notes are on the crystal's structure and ground state.", "The ground state's band edges weren't searched for again with spin–orbit coupling, so its gap with that may be too wide."]}, "run_times": {"this_property": ["HSE06 single point with band energies (28 atoms, 3×3×3 k-mesh, bands at 6 k-points): 4.1 min on 32 vCPUs (Intel Xeon).", "r²SCAN+rVV10 single point with independent-particle optics (28 atoms, 28 k-points, 267 bands, k·p interpolation between the k-points): 2.6 min on 4 vCPUs (AMD EPYC).", "r²SCAN+rVV10 single point with independent-particle optics (28 atoms, 28 k-points, 1 k-point for the optics, 49 empty bands): 36 s on 16 vCPUs (AMD EPYC).", "Together these used 2.5 vCPU-hours."]}}